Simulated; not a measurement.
{"property": "capture of carriers at a defect's level", "host": "wurtzite GaN", "formula": "GaN", "space_group": "P6_3mc", "defect": "a vacancy of Ga next to a vacancy of N", "symbol": "v_Ga–v_N", "level": "(-1/-2)", "series": ["Capture at the levels of v_Ga–v_N in wurtzite GaN", "Capture at the (-1/-2) level of v_Ga in wurtzite GaN, alone and with a neighbouring defect", "Capture at the (-1/-2) level of v_N in wurtzite GaN, alone and with a neighbouring defect"], "method": "Every value is calculated by DFT, and not measured, in our plane-wave PAW DFT code. Each is under its method's name: the screened hybrid HSE06; DD-r²SCAN, which is r²SCAN with a share of 1/ε∞ = 0.184 of unscreened exact exchange; the middle-range hybrid HISS; or plain r²SCAN, whose gap is too narrow. The cell has 156 sites, on r²SCAN's lattice, with one mean-value k-point and smooth cutoffs centred on 480 eV (HSE06 and HISS) and 510 eV (DD-r²SCAN and r²SCAN). Each charge's start came from a search of many sites, shapes and spins in r²SCAN and HSE06, on an earlier build. HSE06 relaxed those starts. To find two states that a downhill path joins, one charge's structure is then given the other charge and relaxed. Each method relaxed both states at those spins, and followed each along the line through the minima, with closed shells kept unpolarised. Lower electronic states were searched for at both minima's structures, and not at the other points. The points take a looser SCF tolerance than the default, which moved a test's energy by under 0.2 meV. Where the carrier leaves its orbital on the defect, the difference of the two curves is extended as a straight line. Levels have Kumagai and Oba's correction (Phys. Rev. B 89, 195205), and count from that method's own band edges. The ions beyond the cell are added, as a second vibration that a point charge displaces, to the relaxation energies, Huang–Rhys factors, light, barriers and cross-sections. Cross-sections follow Alkauskas, Yan and Van de Walle (Phys. Rev. B 90, 075202), on each method's anharmonic curves. All take HSE06's electron–phonon coupling with the bands within 26 meV of the edge, uncorrected for the cell's charge, and a point charge's Sommerfeld factor at HSE06's harmonic mean mass. That analysis is by our own code. There is no spin–orbit coupling, dispersion term, vibrational entropy or narrowing of the gap by vibrations.", "lab_check": {"result": "This kind missed most of the marks that were set before it was compared with measurements. Only its levels passed. The figures are HSE06's, mostly for Si, Ge and GaN, and no gate oxide or silicon nitride was checked.", "levels": "Passed in HSE06 and DD-r²SCAN, and missed in the other two. 55 of 57 were found, and missed by 0.13 eV on average (10% of the gap), and by up to 0.67. DD-r²SCAN's missed by 0.13, HISS's by 0.18 and r²SCAN's by 0.28. Differences within a host missed by 0.14 eV, which is 90% of their mean size, though those over 0.2 eV had the right sign in 93% of pairs. The only three in oxides (Ga₂O₃ and ZnO) were all about 0.4 eV too shallow (34 to 71% of their depth). HSE06's gaps of GaN and AlN are 8% too narrow, and the other hybrids' 5 to 16% too wide. Oxides' gaps may be further off.", "relaxation_energies": "Missed. 20 were too large by 0.17 eV on average (53% of the measured mean), as an offset and not a factor, and the other hybrids' were larger still. In GaN about 0.07 eV of that comes from how the measured ones are defined. Changes within a host were good to 28%, and those over 0.1 eV had the right sign in 96% of pairs. Ten phonon energies were 37% too low, largely as they leave out the ions beyond the cell.", "light": "Missed. All 16 energies were too low, by 0.45 eV on average (17%; DD-r²SCAN's missed by 12% and HISS's by 11%) and by up to 1.3 in ZnO, though changes over 0.2 eV within a host all had the right sign. Ten widths in GaN were within 11% on average, but their order was unreliable.", "cross_sections": "Missed badly. 30 of 44 got a value. The 16 that release under three times their relaxation energy were off by a median factor of 10, and by up to 10⁵. The other 14 were off by a median factor of about 6,000, and by up to 10¹⁰ or more, nearly all too low, as were all 7 at attractive centres.", "barriers": "Missed. The cross-sections' own had a value for only 11, which missed by 0.02 eV on average, or as much as their size. Of the 16 classical barriers on the curves, 8 were under 0.1 eV, and the rest were 0.12 to 2.3 eV. So a high barrier or a small cross-section here doesn't show that the real capture is slow."}, "known_error": "A random sample, of 69 levels of 25 defects, was repeated in HSE06 in a cell about twice as large, at one k-point. In gaps over 2 eV the levels moved by 0.3% of the gap on average, the relaxation energies by 1.5% of their mean and the barriers by 5% of theirs. In narrower gaps those were 1.3%, 7% and 27%, the last mostly in a few cases. Cross-sections typically moved under twofold, but at worst by over 10⁵ (in Ge). By the later, fuller set of those repeats, about one in nine distances between the minima, and one in seven Huang–Rhys factors, moved by 10% or more. Searching 26 crossings in all coordinates changed their barriers by about 20% of their mean, and lowered 5 by over 0.1 eV. In a small cell, VASP's HSE06 repeated 172 sums of the two relaxation energies to 0.3% of their mean in the wider gaps, and to 0.5% in the narrower. In one more it ended in another electronic state, and was 55% higher. A barrier that rests on an extended curve is rough. Searching 61 defects again, with three times the random moves, found a lower state at 7 of their 183 stable charges (4%).", "definitions": "Q is the mass-weighted distance along the straight line from the higher charge's minimum (x = 0) to the lower's (x = 1). A charge's relaxation energy is its energy at the other's structure above its own minimum. Its phonon energy is from the cell's curvature along Q about that minimum, and its Huang–Rhys factor counts the phonons in its relaxation. A barrier on the curves is the least classical energy at which the two states meet, with the carrier at its band's edge. Tunnelling or a crossing off the line can make a real activation energy far lower, and a repulsive centre's field adds to it. Marcus's is (released − λ)²/4λ, for the mean relaxation energy λ, where the two are within twofold. A capture is inverted if it releases more than the final charge's relaxation energy. Light's energies are vertical ones, between the level and that band's edge. They're given where they lie in the gap and both charges keep the carrier on the defect, and don't show that it glows. A width is at half height, for a Gaussian. It takes one vibration along the line for all those in the cell, and so is narrower than they would give wherever soft and stiff ones both take part. A cross-section is for direct capture by many phonons alone, into one final structure, and is the coefficient over √(3kT/m), with the density-of-states mass. It leaves out capture through excited or hydrogen-like states, other vibrations, Auger capture and light, so a real one can be far larger. The carrier is taken to be in its band, though many oxides trap holes by themselves. A host's atom between the sites, with an empty site beside it, has sometimes just swung aside by about 1 Å, with its bonds whole. A small v is a vacancy.", "notes_with_values_in_HSE06_unless_they_name_another_method": ["Some of these results are doubtful; see the notes after them."], "band_gap_eV": {"HSE06": 3.21, "DD-r²SCAN": 3.69, "HISS": 4.06, "r²SCAN": 2.36}, "level_above_valence_band_eV": {"HSE06": 1.81, "DD-r²SCAN": 2.11, "HISS": 2.26, "r²SCAN": 1.34}, "distance_between_the_minima_u½Å": {"HSE06": 1.71, "DD-r²SCAN": 1.71, "HISS": 1.74, "r²SCAN": 1.44}, "longest_move_of_an_atom_Å": {"HSE06": 0.11, "DD-r²SCAN": 0.11, "HISS": 0.11, "r²SCAN": 0.09}, "part_of_each_relaxation_energy_from_ions_beyond_the_cell_eV": 0.14, "states": [{"charge": -1, "net_spin_μB": 1, "structure_in_HSE06": "A 4-fold site of N is empty. A 4-fold site of Ga is empty. The two empty sites are 1.95 Å apart.", "relaxation_energy_eV": {"HSE06": 0.54, "DD-r²SCAN": 0.6, "HISS": 0.7, "r²SCAN": 0.34}, "phonon_energy_meV": {"HSE06": 35, "DD-r²SCAN": 37, "HISS": 39, "r²SCAN": 32}, "Huang_Rhys_factor": {"HSE06": 13.0, "DD-r²SCAN": 14.0, "HISS": 16.0, "r²SCAN": 7.8}}, {"charge": -2, "net_spin_μB": 0, "structure_in_HSE06": "A 4-fold site of N is empty. A 4-fold site of Ga is empty. The two empty sites are 1.95 Å apart.", "relaxation_energy_eV": {"HSE06": 0.65, "DD-r²SCAN": 0.67, "HISS": 0.74, "r²SCAN": 0.5}, "phonon_energy_meV": {"HSE06": 39, "DD-r²SCAN": 40, "HISS": 42, "r²SCAN": 38}, "Huang_Rhys_factor": {"HSE06": 15.0, "DD-r²SCAN": 15.0, "HISS": 16.0, "r²SCAN": 11.0}}], "electron_capture": {"reaction": "v_Ga–v_N(-1) + e⁻ → v_Ga–v_N(-2)", "centre": "repulsive", "energy_released_eV": {"HSE06": 1.4, "DD-r²SCAN": 1.58, "HISS": 1.8, "r²SCAN": 1.03}, "Marcus's_barrier_eV": {"HSE06": 0.27, "DD-r²SCAN": 0.35, "HISS": 0.41, "r²SCAN": 0.22}, "emitted_light_eV": {"HSE06": 0.75, "DD-r²SCAN": 0.91, "HISS": 1.06, "r²SCAN": 0.53}, "its_width_at_0_K_eV": {"HSE06": 0.43, "DD-r²SCAN": 0.43, "HISS": 0.45, "r²SCAN": 0.4}, "absorbed_light_that_frees_the_carrier_eV": {"HSE06": 1.94, "DD-r²SCAN": 2.18, "HISS": 2.5, "r²SCAN": 1.37}, "direct_multiphonon_cross_section_at_300_K_cm²": {"HSE06": 5.3e-20, "DD-r²SCAN": 1e-20, "HISS": 2e-21, "r²SCAN": 3.2e-19}, "its_range_among_the_hybrids_in_decades": 1.4, "in_HSE06": {"coupling_eV_per_u½Å": 0.019, "coupling_taken_at": "v_Ga–v_N(-1)", "Sommerfeld_factor_at_300_K": 0.034, "coefficient_at_300_K_cm³_per_s": 1.4e-12, "cross_section_cm²": {"150 K": 6.1e-21, "450 K": 2.2e-19}, "its_activation_energy_near_300_K_eV": 0.09}}, "hole_capture": {"reaction": "v_Ga–v_N(-2) + h⁺ → v_Ga–v_N(-1)", "centre": "attractive", "energy_released_eV": {"HSE06": 1.81, "DD-r²SCAN": 2.11, "HISS": 2.26, "r²SCAN": 1.34}, "barrier_rests_on_an_extended_curve_in": "HSE06, DD-r²SCAN, HISS and r²SCAN", "Marcus's_barrier_eV": {"HSE06": 0.62, "DD-r²SCAN": 0.85, "HISS": 0.83, "r²SCAN": 0.5}, "emitted_light_eV": {"HSE06": 1.27, "DD-r²SCAN": 1.51, "HISS": 1.56, "r²SCAN": 1.0}, "its_width_at_0_K_eV": {"DD-r²SCAN": 0.38, "HISS": 0.43, "r²SCAN": 0.3}, "absorbed_light_that_frees_the_carrier_eV": {"HSE06": 2.46, "DD-r²SCAN": 2.78, "HISS": 3.0, "r²SCAN": 1.83}, "doubts_on_the_cross_section": "In HSE06 the capture releases over three times its relaxation energy, where one vibration gives far too little, and other routes usually take over. An attractive centre often captures much faster through its hydrogen-like states.", "direct_multiphonon_cross_section_at_300_K_cm²": {"HSE06": 2.3e-19, "DD-r²SCAN": 8.8e-22, "HISS": 4.9e-21, "r²SCAN": 3.2e-19}, "its_range_among_the_hybrids_in_decades": 2.4, "in_HSE06": {"coupling_eV_per_u½Å": 0.031, "coupling_taken_at": "v_Ga–v_N(-1)", "Sommerfeld_factor_at_300_K": 23.0, "coefficient_at_300_K_cm³_per_s": 2.3e-12, "cross_section_cm²": {"150 K": 9.1e-20, "450 K": 9.5e-19}, "its_activation_energy_near_300_K_eV": 0.07}}, "agreement_between_methods": {"the_level_lies": {"in the gap's upper half": "HSE06, DD-r²SCAN, HISS and r²SCAN"}, "the_lower_barrier_on_the_curves_is": {"the electron's": "HSE06, DD-r²SCAN, HISS and r²SCAN"}, "the_electron's_capture_is": {"inverted": "HSE06, DD-r²SCAN, HISS and r²SCAN"}, "the_hole's_capture_is": {"inverted": "HSE06, DD-r²SCAN, HISS and r²SCAN"}, "range_of_λ_among_the_hybrids_as_percent_of_its_mean": 19}, "atoms_in_HSE06": {"orbital_that_takes_the_carrier": "By Löwdin's projections at x = 0.5 and one k-point, which can make like atoms differ, it has 68% on N3 (mostly p), and 4% on the half of the atoms that is furthest from the defect.", "bonds_and_near_distances_that_change_most_Å_from_-1_to_-2": ["N3–Ga4 1.931 → 1.849", "Ga5–N3 1.920 → 1.842", "Ga6–N3 1.921 → 1.850", "N1–N2 3.391 → 3.458", "N4–Ga4 1.926 → 1.967", "N6–Ga6 1.961 → 1.998", "Ga5–N5 1.938 → 1.972", "N3–N1 3.496 → 3.468", "N3–N2 3.479 → 3.458"], "shortest_distances_between_a_vacancy's_neighbours_Å": ["Ga–Ga 2.98 → 2.98 (3.18 in the perfect crystal)", "Ga–Ga 3.00 → 3.00 (3.18 in the perfect crystal)", "Ga–Ga 3.00 → 3.00 (3.18 in the perfect crystal)", "N–N 3.39 → 3.46 (3.18 in the perfect crystal)", "N–N 3.48 → 3.46 (3.18 in the perfect crystal)", "N–N 3.50 → 3.47 (3.18 in the perfect crystal)"], "columns": "atom | place at x = 0, in Å from the defect's middle | move to x = 1, in Å | moments at x = 0 and 1, in μB | Bader charges likewise", "nearest_atoms": ["Ga1 | 1.48 -1.82 0.27 | 0.01 0.02 0.00 | 0.00 0.00 | 1.26 1.27", "Ga2 | -1.50 -1.81 0.27 | 0.01 0.01 0.00 | 0.00 0.00 | 1.29 1.27", "Ga3 | 0.00 -0.95 -2.18 | 0.00 0.02 0.00 | 0.00 0.00 | 1.29 1.30", "N1 | -1.69 1.91 -0.36 | -0.05 0.01 -0.01 | 0.02 0.00 | -1.66 -1.67", "N2 | 0.02 0.92 2.39 | -0.02 -0.01 0.06 | 0.03 0.00 | -1.66 -1.67", "N3 | 1.81 1.97 -0.40 | -0.07 -0.06 0.03 | 0.74 0.00 | -1.22 -1.67", "N4 | -0.01 0.88 -2.87 | 0.01 0.01 -0.01 | 0.01 0.00 | -1.66 -1.66", "N5 | 3.13 -0.92 -0.32 | 0.01 0.00 0.00 | 0.00 0.00 | -1.68 -1.68", "Ga4 | 1.57 1.83 -2.31 | 0.02 0.01 0.10 | 0.03 0.00 | 1.69 1.68", "Ga5 | 3.20 0.89 0.36 | -0.06 0.06 -0.04 | 0.03 0.00 | 1.69 1.68", "Ga6 | 1.57 3.72 0.35 | 0.01 -0.10 -0.04 | 0.02 0.00 | 1.70 1.69", "N6 | 3.19 4.61 -0.32 | 0.01 0.02 0.01 | 0.03 0.00 | -1.68 -1.69"]}, "curves_in_HSE06": {"columns": "x | Q in u½Å | the cell's energy in eV above its own minimum, of v_Ga–v_N(-1) | of v_Ga–v_N(-2). Brackets mark a point that the curve leaves out, as one charge's electrons are changing their state there or before it, and a dash one that wasn't obtained.", "points": ["-2.48 | -4.23 | 2.586 | 5.305", "-1.80 | -3.07 | 1.391 | 3.580", "-0.57 | -0.97 | 0.142 | 1.202", "0.00 | 0.00 | 0.000 | 0.502", "0.25 | 0.43 | 0.027 | 0.286", "0.50 | 0.85 | 0.108 | 0.128", "0.75 | 1.28 | 0.237 | 0.032", "1.00 | 1.71 | (0.400) | 0.000", "1.52 | 2.59 | (0.593) | 0.145", "2.06 | 3.51 | – | 0.606", "2.59 | 4.42 | – | 1.405", "3.15 | 5.38 | – | 2.604"]}, "host_crystal": {"primitive_cell_Å": ["3.1839 0.0000 0.0000", "-1.5920 2.7574 0.0000", "0.0000 0.0000 5.1846"], "supercell_matrix": [[3, -1, 1], [-2, -3, 2], [1, -2, -2]], "nearest_image_Å": 12.6, "means_over_directions_in_r²SCAN": {"optical_permittivity": 5.43, "static_permittivity": 9.95, "mean_longitudinal_optical_phonon_meV": 91}, "masses_of_one_band_and_valley_in_HSE06": {"electron": {"density_of_states": 0.2, "harmonic_mean": 0.2}, "hole": {"density_of_states": 1.4, "harmonic_mean": 0.51}}}, "notes_on_the_results": {"notes_with_values_in_HSE06_unless_they_name_another_method": ["In HSE06 the carrier changes its orbital on the defect between the minima. The curves keep to one orbital, so barriers beyond that change are less sure."]}, "run_times": ["HSE06 relaxation and search for lower electronic states in our DFT code, 3 runs (154 atoms): 21 to 27 s each on one H200.", "HSE06 in our DFT code: both charges' relaxations, the points of both curves, and the searches for lower electronic states (154 atoms): 175 s on one H200.", "HSE06 relaxation of the perfect supercell, and band edges in the primitive cell, in our DFT code (156 atoms): 19 s on one H200.", "HSE06 electron–phonon couplings with the band edges in our DFT code (154 atoms): 104 s on one H200.", "DD-r²SCAN in our DFT code: both charges' relaxations, the points of both curves, and the searches for lower electronic states (154 atoms): 179 s on one H200.", "DD-r²SCAN relaxation of the perfect supercell, and band edges in the primitive cell, in our DFT code (156 atoms): 17 s on one H200.", "HISS in our DFT code: both charges' relaxations, the points of both curves, and the searches for lower electronic states (154 atoms): 202 s on one H200.", "HISS relaxation of the perfect supercell, and band edges in the primitive cell, in our DFT code (156 atoms): 28 s on one H200.", "r²SCAN in our DFT code: both charges' relaxations, the points of both curves, and the searches for lower electronic states (154 atoms): 506 s on 32 vCPUs (AMD EPYC).", "r²SCAN relaxation of the perfect supercell, and band edges in the primitive cell, in our DFT code (156 atoms): 12 s on one H200."]}